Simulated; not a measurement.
{"formula": "BaZn2(AsO4)2", "space_group": "P2_1/c", "property": "doping limits", "method": {"name": "r²SCAN supercells of the charged native defects, at one k-point, corrected for their size, and set against HSE06's band edges", "program": "VASP 6.6.1, with our DFT code for the band edges and the permittivity, and pydefect 0.10.1 for the correction", "known_error": "Where two crystals' limits differed by 0.75 eV or more, the one with the lower value had reached the higher measured carrier density in 26 of 26 p-type pairs, mostly against three oxides, and 36 of 47 n-type ones, and in wide gaps the limits can be too hopeful by 0.7 eV or more."}, "notes": ["The limits are from vacancies of Ba, Zn, As and O; the vacancy of a whole AsO₄ ion; interstitial Ba, Zn, As and O; the antisites O on Ba, O on Zn, O on As, Ba on O, Zn on O, As on O, As on Ba, As on Zn and Zn on As. Of the sites of O, only three were calculated. Net charges are in brackets, with any spin. With its electrons paired, each is taken at its usual charges, or, if it has none, at growing charges of both signs, up to one that is too great for it, and beyond 4 only as far as its ions' full charges lead. Unpaired electrons are tried where one of those states has a level for them. A listed state needn't be the defect's stable one anywhere in the gap, and at a high charge may include carriers that the host traps beside it. No molecular ion was calculated as an interstitial. The supercell has 104 atoms, and its images lie 12.7 Å apart. There, at one mean-value k-point, away from Γ, VASP relaxed 180 defect structures with PBEsol, and then, with r²SCAN, each defect's best at each charge that it held. A relaxation stops, often at its first step in the second functional, once it is predicted to gain under 4 meV more in the first or 8 meV in the second, and that gain is counted. One that runs out of steps may have up to 50 meV left. The size correction (after Kumagai and Oba) uses a static permittivity of 7.2 to 7.5 by axis.", "A limit is the Fermi level at which the first of these native defects costs nothing, and says nothing of whether a dopant dissolves or is shallow.", "The remaining notes are on the crystal's structure and ground state.", "The gap in r²SCAN is typically 20 to 30% too narrow, by our tests."], "caution": "Some of these results are doubtful; see the notes after them.", "structure": {"cell": {"a": 8.831, "b": 10.027, "c": 9.405, "beta": 91.41}, "sites": [["Ba", "4e", 0.2491, 0.0855, 0.1097], ["Zn", "4e", 0.0804, 0.6857, 0.0568], ["Zn", "4e", 0.4291, 0.0758, 0.7194], ["As", "4e", 0.0598, 0.0861, 0.7431], ["As", "4e", 0.4476, 0.7007, 0.067], ["O", "4e", 0.0093, 0.0638, 0.3076], ["O", "4e", 0.06, 0.1958, 0.6081], ["O", "4e", 0.0547, 0.6308, 0.6226], ["O", "4e", 0.2364, 0.08, 0.8174], ["O", "4e", 0.282, 0.6424, 0.0018], ["O", "4e", 0.4195, 0.1942, 0.5594], ["O", "4e", 0.4383, 0.6381, 0.6206], ["O", "4e", 0.4903, 0.1032, 0.2959]], "relaxed_in": "r²SCAN", "starting_structure": "a measured one from the Crystallography Open Database"}, "values": {"host_band_gap_eV": 5.2, "p_type_limit_above_valence_band_eV": 1.49, "n_type_limit_below_conduction_band_eV": 0.58, "growth_for_these_limits": "the best for each doping", "are_only_lower_bounds": true}, "ground_state": {"method": "r²SCAN", "program": "our DFT code", "energy_above_hull_meV_per_atom": 0, "magnetic_order": "none"}, "notes_on_the_results": {"notes": ["Aligned by the mean electrostatic potential, HSE06's valence-band top lies 0.90 eV below r²SCAN's, and its conduction-band bottom 0.44 eV above r²SCAN's, whose gap is 3.86 eV with the supercell's settings. The chemical potentials are bounded by the crystal's competing phases, calculated in our DFT code with r²SCAN at 0 K, and by O₂ at 1000 K and 1 bar, with free energies from CODATA and the NIST-JANAF tables. Any lower form of its own formula is ignored.", "p-type limit: 1.49 eV, counted from the valence-band top into the gap. With the Fermi level there, interstitial Zn (2+) costs nothing. This is in the growth that favours p-type doping most, with chemical potentials, counted from the elements at 0 K, of −6.64 eV for Ba, −2.51 eV for Zn, −2.05 eV for As and −1.10 eV for O, in equilibrium with O₂ gas at 1000 K and 1 bar, solid BaZnAs₂O₇ from the Materials Project and solid Ba₃(AsO₄)₂ from the Materials Project.", "In that growth, with the Fermi level at the valence-band top, the formation energies, in the order in which the donors would pin it, are −2.99 eV for interstitial Zn (2+), −2.91 eV for interstitial Ba (2+), −3.78 eV for As on Zn (3+), −2.15 eV for the O vacancy (2+), −2.09 eV for Zn on O (2+), −2.03 eV for As on Zn (2+, spin 1/2), −4.01 eV for Ba on O (4+), −2.80 eV for the AsO₄ vacancy (3+), −2.36 eV for interstitial As (3+), −2.33 eV for Ba on O (3+, spin 1/2), −2.25 eV for Zn on O (3+, spin 1/2), −0.74 eV for As on Zn (+), −2.21 eV for As on O (3+), −1.17 eV for Ba on O (2+), −2.31 eV for As on O (5+), −1.75 eV for As on O (4+, spin 1/2), −0.42 eV for interstitial As (2+, spin 1/2), 0.58 eV for As on O (2+, spin 1/2), 1.25 eV for As on Ba (2+, spin 1/2), 0.76 eV for As on Ba (+), 0.91 eV for the O vacancy (+, spin 1/2), 1.11 eV for interstitial Zn (+, spin 1/2), 1.82 eV for Zn on O (+, spin 1/2), 4.20 eV for O on Zn (2+, spin 1), 2.48 eV for As on O (+), 4.88 eV for O on Zn (+, spin 1/2), 6.40 eV for O on Ba (+, spin 1/2) and 8.58 eV for O on As (+). Where a defect costs more at a greater charge, by these energies it never takes that charge with the Fermi level in the gap. For Zn on O (4+) and a lower form of As on O (5+) there is only a rough estimate from PBEsol, by which each would pin the Fermi level later. Interstitial Zn (2+) has 4 O at 1.94 to 2.22 Å, and 2 O atoms have moved 0.7 to 0.8 Å towards it.", "n-type limit: 0.58 eV, counted from the conduction-band bottom into the gap. With the Fermi level there, the Zn vacancy (2−) costs nothing. This is in the growth that favours n-type doping most, with chemical potentials, counted from the elements at 0 K, of −5.54 eV for Ba, −1.40 eV for Zn, −0.62 eV for As and −1.87 eV for O, in equilibrium with solid ZnO from the Materials Project, solid Ba₃(AsO₄)₂ from the Materials Project and solid Zn₃As₂O₆ from the Materials Project.", "In that growth, with the Fermi level at the conduction-band bottom, the formation energies, in the order in which the acceptors would pin it, are −1.16 eV for the Zn vacancy (2−), −1.11 eV for the Ba vacancy (2−), −0.46 eV for interstitial O (2−), −0.65 eV for O on Ba (4−), 0.07 eV for O on Zn (4−), 0.70 eV for Zn on As (3−), 1.03 eV for O on Ba (3−, spin 1/2), 1.18 eV for O on Zn (3−, spin 1/2), 3.22 eV for the As vacancy (5−), 1.54 eV for Zn on O (2−), 3.27 eV for the As vacancy (4−, spin 1/2), 1.72 eV for Zn on As (2−, spin 1/2), 1.78 eV for O on Zn (2−), 1.33 eV for interstitial O (−, spin 1/2), 2.88 eV for O on Ba (2−), 1.66 eV for As on O (−), 5.54 eV for O on As (3−), 2.12 eV for the Zn vacancy (−, spin 1/2), 2.41 eV for Zn on O (−, spin 1/2), 6.52 eV for O on As (2−, spin 1/2), 3.33 eV for the Ba vacancy (−, spin 1/2), 4.05 eV for O on Zn (−, spin 1/2), 5.23 eV for O on Ba (−, spin 1/2) and 8.45 eV for O on As (−). For a lower form of the As vacancy (5−) there is only a rough estimate from PBEsol, by which it would pin the Fermi level later. Around the Zn vacancy (2−), its 4 nearest O (at first 1.92 to 1.98 Å away) move by 0.1 to 0.4 Å outwards.", "HSE06 often falls short in a gap this wide. DD-RSH-CAM, a hybrid whose exact exchange follows the crystal's screening in r²SCAN, puts the band edges 7.9 eV apart, by our DFT code and without spin–orbit coupling. In oxides that is often 0.5 eV or more too wide. With its edges in place of HSE06's, the same defects would give a p-type limit of 3.37 eV and an n-type limit of 1.36 eV. That can't be trusted across so large a difference, but the limits from HSE06 are probably too hopeful.", "Interstitial As (5+), interstitial As (4+), O on Ba (2+), O on Zn (4+), O on Zn (3+), O on As (3+), O on As (2+), As on O (7+), As on O (6+) and As on Ba (3+) are left out, since each doesn't hold that charge here, and takes electrons from the valence band or from distant atoms. O on As (5−), O on As (4−), Ba on O (2−), Ba on O (−), Zn on O (4−), Zn on O (3−), As on O (3−) and As on O (2−) are left out, since each doesn't hold that charge here, and gives electrons to the conduction band or to distant atoms. Whether a defect holds a charge was tested only in PBEsol or r²SCAN, so a state that is left out might be held with the Fermi level between r²SCAN's band edge and HSE06's. One of the runs for each of O on As (+) and As on O (7+) gave no usable energy, so a cheaper form may have been missed. A hole or an electron in a wide orbital that is made of a band's own states is taken to move with that band's edge from r²SCAN to HSE06. The formation energies above include that change, which is 0.90 eV for O on Ba (+, spin 1/2), 0.90 eV for As on Ba (2+, spin 1/2) and 0.90 eV for the Ba vacancy (−, spin 1/2)."]}, "run_times": {"this_property": ["Our DFT code, r²SCAN single point (52 atoms, 16 k-points): 13 s on 16 vCPUs (AMD EPYC).", "Our DFT code, HSE06 single point (52 atoms, 8 k-points): 4.2 min on 32 vCPUs (AMD EPYC).", "Our DFT code, r²SCAN single point with band energies (52 atoms, 24 k-points, bands at 4 k-points): 19 s on 16 vCPUs (AMD EPYC).", "Our DFT code, r²SCAN DFPT Γ-point phonons, permittivity and Born charges with their ground state (52 atoms, 16 k-points, further k-points of its own for the field's response): 4.8 min on 16 vCPUs (AMD EPYC).", "pydefect, finite-size charge corrections, 232 runs: 1 to 6 s each on 4 vCPUs, summing to 9.3 min.", "Our DFT code, r²SCAN DFPT permittivity and Born charges with their ground state (52 atoms, 16 k-points, further k-points of its own for the field's response): 74 s on 16 vCPUs (AMD EPYC).", "Our DFT code, RPA@r²SCAN dielectric matrix at one q-point with its ground state (52 atoms, 1 k-point, 3,473 empty bands, 100 eV screening cutoff): 4.2 min on 16 vCPUs (AMD EPYC).", "Our DFT code, DD-RSH-CAM single point (52 atoms, 8 k-points): 5.3 min on 32 vCPUs (AMD EPYC).", "Its runs, timed or not, include those on the perfect crystal, and any on an element, but not those behind its hull of competing phases."]}}